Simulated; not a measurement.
{"formula": "Pt3Sn2Bi", "space_group": "Cmcm", "property": "optical response and colour of a metal", "method": {"name": "r²SCAN", "program": "dft", "known_error": "In our tests on 21 metals, its reflectance near 633 nm missed the measured one by 4 percentage points in the median, but by 19 to 28 in copper, TiN and AuAl₂, and in an earlier test by 38 in VN."}, "notes": ["The spectrum is that of independent particles, without local fields or spin–orbit coupling. The free electrons' damping isn't calculated, but taken as 0.1 eV. The transitions between bands are smeared by 0.1 eV, and their lifetimes, which would smooth peaks and dips, are left out.", "A reflectance is a flat surface's at normal incidence, and the colour is that of its mirror reflection in daylight. They and ε are means over polarisations. The film is free-standing and has that mean ε, and the sunlight is AM1.5G. The sphere is far smaller than the wavelength, and a value for a range is a mean over photon energy.", "The lowest plasmon is taken as the first energy at which ε₁ rises through zero with an ε₂ under 2, or under 5 if that zero is sharp. The strongest peak of energy loss can lie far higher. Over 8 eV ε₁ often grazes zero, so the plasmon can be many eV wide, and another zero could have counted. Its energy hasn't been tested against measurement."], "values": {"unscreened_plasma_energy_of_free_electrons_eV": 4.76, "least_unscreened_plasma_energy_over_polarisations_eV": 4.3, "polarisation_of_plasmon_and_onset": "along b", "lowest_plasmon_eV": 14.48, "interband_onset_eV": null, "reflectance_percent": {"450 nm": 57, "550 nm": 65, "633 nm": 66, "650 nm": 66}, "permittivity_at_633_nm": {"ε1": -12, "ε2": 19}, "interband_ε2": {"0.5 eV": 146, "0.75 eV": 64, "1 eV": 40, "1.25 eV": 34, "1.5 eV": 26, "2 eV": 18, "3 eV": 9.6, "5 eV": 8.9}, "plasmonic_quality_−ε1/ε2_at_633_nm": 0.67, "colour_CIELAB": {"L*": 84, "a*": -1, "b*": 7, "C*": 7}, "sunlight_absorbed_by_an_opaque_piece_percent": 31, "daylight_through_a_10_nm_film_percent": 26, "width_of_hyperbolic_range_eV": 0.0, "absorption_of_a_small_sphere_in_water_um2_per_um3": {"400 to 700 nm": 18, "700 to 1350 nm": 4.2}, "mean_interband_ε2_from_800_to_2500_nm": 52}, "structure": {"cell": {"a": 12.696, "b": 7.262, "c": 5.511}, "sites": [["Pt", "4a", 0, 0, 0], ["Pt", "8e", 0.322, 0, 0], ["Sn", "8g", 0.1643, 0.1682, 0.25], ["Bi", "4c", 0, 0.6623, 0.25]], "relaxed_in": "r²SCAN", "starting_structure": "a calculated one from the Alexandria database"}, "ground_state": {"method": "r²SCAN", "program": "dft", "energy_above_hull_meV_per_atom": 18, "magnetic_order": "none"}, "notes_on_the_results": {"notes": ["The free electrons' plasma energy is 4.76 eV (5.0 along a, 5.0 along b and 4.3 along c). The plasmon is given for light polarised along b, where the crystal conducts best. With the transitions between bands, the lowest plasmon lies at 14.48 eV, where that polarisation's ε₁ rises through zero and ε₂, with the free electrons' part, is 1.3.", "For light polarised along b, the ε₂ of the transitions between bands is already over 1 at 0.3 eV, the lowest energy that is looked at, so no onset is given. A clear window, in which it stays under 1 just above the plasmon, is looked for only where the plasmon lies under 5 eV.", "At 633 nm, by axis, ε is −18 + 19i along a, −19 + 21i along b and 0.01 + 16i along c. Depending on the polarisation, it reflects 75% along a, 74% along b and 50% along c, a contrast of 25 points.", "The absorption of a small sphere of it in water has no strong, clear peak between 0.5 and 5 eV, but rises to 60 μm² per μm³ by 5 eV. The sphere's plasmon needs ε₁ near −3.5 and a small ε₂.", "From 2.98 eV to 4.84 eV, ε₁ is negative for one polarisation and positive for another, and that is the widest of several such stretches. But to count as hyperbolic it has to be larger in size than ε₂ in both, and no such range is 0.05 eV wide. Within that stretch it comes nearest at 3.48 eV, where ε is −4.2 + 7.7i along a, −4.1 + 8.3i along b and 3.7 + 9.4i along c.", "The remaining notes are on the crystal's structure and ground state.", "Another structure of this formula, one from our own calculations in space group Cmcm too but with its atoms arranged differently, lies 16 meV per atom below the crystal."]}, "run_times": {"this_property": ["r²SCAN single point with independent-particle optics (12 atoms, 252 k-points, 126-point k-mesh for the optics, 202 bands, k·p interpolation between the k-points): 3.5 min on 4 vCPUs (AMD EPYC)."]}}